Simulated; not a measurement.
{"material": "ScNi₂Ga on InAlP₂(001)", "family": "metallic compounds on III–V and II–VI semiconductors", "design": {"semiconductor": "InAlP2", "face": "(001)", "contact": "ScNi2Ga"}, "name": "ScNi₂Ga on InAlP₂(001)", "semiconductor": "InAlP2", "semiconductor_face": "(001)", "contact": "ScNi2Ga", "contact_structure": "relaxed from COD 1523490", "contact_space_group": "Fm-3m", "spin": "none, so any magnetic order is left out", "terminating_element": null, "segregated_element": null, "method": "Periodic cells of alternating semiconductor and contact, each with two interfaces and its own orientation of the contact, which takes the strain. The learned potential PET-MAD chose each cell's endings and arrangement. Our DFT code then relaxed all but the semiconductor's middle in r²SCAN (PAW, 480 eV). A barrier joins r²SCAN's Fermi level to the bulk's HSE06 band edges through the electrostatic potential in that middle, with spin–orbit coupling in the valence edge. It and the interface energy are means of the cell's two interfaces. The interface energy is against the bulk semiconductor and the strained contact, whose strain energy is the learned potential's, at the chemical potentials given, which are in the middle of any range that is left free, and against the pure element for any added atoms. That with no reservoir has each cell at the potentials that favour it least, of those that the two crystals allow with the difference between the two mixed elements held as given. A relaxation has settled once its forces are under 0.12 eV/Å and the next step promises under 0.03 eV, or once they are under 0.35 eV/Å and two steps have gained under 0.03 eV.", "check_against_measurements": {"summary": "This method failed its comparison with measurements on such contacts. Against 47 published barriers of cleanly laid contacts on III–V crystals, nearly all pure metals and two on an antimony-covered face, it was 0.30 eV off (root mean square), and 0.19 eV too low on average. The difference between two contacts on one crystal was 0.22 eV off, which is worse than the 0.17 eV of predicting none, though the difference between two semiconductors under one metal did beat that. These compounds, the ordered alloys and interface energies are unchecked. So these values are this method's, and aren't known to be a real contact's.", "properties": {}}, "notes": ["every interface is clean and at 0 K; the search lets the outer 3 to 4 Å of each crystal mix, which for a reactive metal can take up most or all of the contact, as that may be only 11 Å thick", "the search is short and can miss the lowest arrangement, and the barriers have no image lowering or band bending", "the k-mesh is shifted to leave out the zone's centre, so states at a band's very edge aren't sampled; a negative barrier means that the Fermi level lies in the band, and its size is rough", "VASP supplied the band edges' small steps from the k-mesh to the true extrema, and the spin–orbit shift", "the two mixed elements' chemical potentials differ as the energies of formation of InP and AlP do, or as nearly as the contact allows", "InAlP₂ is an ordered crystal, which stands for the alloy with equal parts"], "caution": "Some of these results are doubtful; see the notes after them.", "electron_barrier_eV": 0.91, "hole_barrier_eV": 1.32, "hse06_band_gap_eV": 2.23, "interface_energy_J_per_m2": -0.25, "interface_energy_with_no_reservoir_J_per_m2": 0.55, "values_are": "means over the cells", "cells_without_a_result": 0, "barrier_standard_error_eV": 0.14, "barrier_standard_error_is": "from the difference between a cell's two interfaces", "chemical_potentials_against_the_elements_eV": {"In": -0.36, "Al": -1.1, "P": -0.36, "Sc": -0.76, "Ni": -0.38, "Ga": -0.76}, "cells": [{"contact_face": "(100)", "contact_strains_percent": [-5.2, -5.2], "area_angstrom2": 64.4, "formula": "Al16Ga15In16Ni31P36Sc19", "electron_barrier_eV": 0.85, "hole_barrier_eV": 1.38, "interface_energy_J_per_m2": -0.48, "rough_electron_barriers_at_the_semiconductors_upper_and_lower_faces_from_the_field_in_its_middle_eV": [1.18, 0.52], "k_mesh": [4, 4, 1], "largest_force_eV_per_angstrom": 0.045, "relaxation_settled": true, "thickest_mixed_layer_angstrom": 4.0, "contact_atoms": 65, "contact_atoms_over_3.6_angstrom_from_the_semiconductors": 37, "structure_from_the_learned_potential": {"lattice_angstrom": [[8.024, 0.0, 0.0], [0.0, 8.024, 0.0], [3.653, -0.072, 37.737]], "species": ["Ga", "Ga", "Ga", "Ga", "Sc", "Sc", "Sc", "Sc", "Ni", "Ni", "Ni", "Ni", "Ni", "Ni", "Ni", "Ni", "Sc", "P", "Ga", "Ga", "Ga", "Sc", "Sc", "Sc", "P", "P", "P", "Sc", "In", "Sc", "In", "In", "In", "P", "P", "P", "P", "Al", "Al", "Al", "Al", "P", "P", "P", "P", "In", "In", "In", "In", "P", "P", "P", "P", "Al", "Al", "Al", "Al", "P", "P", "P", "P", "In", "In", "In", "In", "P", "P", "P", "P", "Al", "Al", "Al", "Al", "P", "P", "P", "P", "In", "In", "In", "In", "P", "P", "P", "P", "Al", "Al", "Al", "Al", "P", "P", "P", "P", "Sc", "Ni", "Ni", "Ni", "Ni", "Ni", "Ni", "Ni", "Sc", "Sc", "Sc", "Sc", "Ga", "Ga", "Ga", "Ga", "Ni", "Ni", "Ni", "Ni", "Ni", "Ni", "Ni", "Ni", "Ga", "Ga", "Ga", "Ga", "Sc", "Sc", "Sc", "Sc", "Ni", "Ni", "Ni", "Ni", "Ni", "Ni", "Ni", "Ni"], "cartesian_positions_angstrom": [[4.368, 2.241, -17.246], [0.34, 2.242, -17.254], [0.36, 6.274, -17.176], [4.355, 6.272, -16.951], [6.405, 4.224, -16.938], [6.408, 0.283, -16.874], [2.313, 0.303, -16.834], [2.315, 4.189, -16.862], [2.474, 6.26, -15.254], [5.704, 2.282, -15.228], [6.23, 6.274, -15.237], [4.391, 8.124, -15.122], [4.381, 4.437, -15.175], [3.151, 2.235, -15.153], [0.34, 4.935, -15.146], [0.362, 7.529, -15.052], [0.27, 2.348, -14.397], [6.391, 4.265, -14.14], [6.48, 0.334, -13.898], [2.301, 0.304, -13.895], [2.344, 4.218, -13.954], [4.384, 6.271, -13.279], [4.658, 2.442, -13.028], [0.158, 6.093, -12.985], [2.071, 2.37, -12.351], [2.203, 7.162, -11.559], [6.171, 7.227, -11.554], [0.154, 0.843, -11.265], [5.899, 2.616, -10.192], [4.165, 0.027, -10.143], [6.091, 5.364, -9.761], [2.068, 2.77, -9.731], [1.993, 5.501, -9.647], [7.932, 1.954, -8.53], [4.078, 1.984, -8.308], [4.075, 6.13, -8.253], [8.005, 6.008, -8.211], [8.024, 3.952, -7.035], [7.997, 0.033, -7.051], [4.046, 4.03, -6.991], [4.009, 0.049, -6.882], [6.042, 0.018, -5.684], [6.038, 3.994, -5.705], [1.96, 0.018, -5.707], [2.019, 3.991, -5.729], [6.018, 6.018, -4.14], [6.018, 2.006, -4.14], [2.006, 6.018, -4.14], [2.006, 2.006, -4.14], [0.0, 6.018, -2.588], [0.0, 2.006, -2.588], [4.012, 6.018, -2.588], [4.012, 2.006, -2.588], [0.0, 0.0, -1.294], [8.024, 4.012, -1.294], [4.012, 8.024, -1.294], [4.012, 4.012, -1.294], [6.018, 0.0, 0.0], [6.018, 4.012, 0.0], [2.006, 0.0, 0.0], [2.006, 4.012, 0.0], [6.018, 6.018, 1.552], [6.018, 2.006, 1.552], [2.006, 6.018, 1.552], [2.006, 2.006, 1.552], [0.0, 6.018, 3.104], [0.0, 2.006, 3.104], [4.012, 6.018, 3.104], [4.012, 2.006, 3.104], [0.0, 0.0, 4.398], [8.024, 4.012, 4.398], [4.012, 8.024, 4.398], [4.012, 4.012, 4.398], [6.012, 0.006, 5.696], [6.017, 3.989, 5.692], [2.012, 0.003, 5.696], [2.007, 3.989, 5.691], [1.987, 6.002, 7.227], [6.033, 6.004, 7.227], [2.031, 1.999, 7.279], [5.982, 2.001, 7.283], [8.02, 2.011, 8.788], [4.01, 5.926, 8.769], [-0.002, 6.036, 8.774], [4.005, 2.118, 8.853], [4.008, 8.004, 9.758], [-0.0, 4.032, 10.056], [8.022, 0.005, 10.076], [4.01, 5.368, 11.115], [2.049, 0.198, 11.446], [5.966, 0.198, 11.443], [6.035, 4.079, 11.443], [1.984, 4.079, 11.448], [4.01, 2.246, 11.546], [4.007, 7.479, 12.201], [1.287, 2.137, 12.239], [6.735, 2.137, 12.232], [6.148, 6.138, 12.41], [1.87, 6.138, 12.413], [8.02, 0.014, 12.526], [-0.003, 4.319, 12.559], [5.927, 4.091, 14.155], [2.072, 0.228, 14.166], [5.938, 0.232, 14.16], [2.083, 4.092, 14.162], [-0.008, 6.181, 14.219], [4.004, 6.21, 14.325], [8.016, 2.166, 14.358], [4.003, 2.162, 14.547], [8.018, 4.2, 15.786], [8.016, 0.14, 15.804], [1.995, 6.181, 15.825], [6.016, 6.184, 15.82], [4.004, 4.242, 15.893], [6.046, 2.171, 15.936], [1.964, 2.173, 15.94], [4.006, 0.142, 15.948], [1.981, 4.199, 17.504], [1.98, 0.15, 17.494], [6.027, 4.199, 17.487], [6.027, 0.149, 17.494], [4.007, 2.186, 17.48], [4.007, 6.186, 17.511], [8.014, 2.176, 17.487], [8.016, 6.184, 17.448], [6.02, 2.172, 19.052], [6.062, 6.191, 19.157], [1.99, 2.164, 19.042], [1.948, 6.202, 19.145], [4.023, 4.197, 19.069], [4.011, 0.158, 19.064], [7.999, 4.237, 19.141], [8.007, 0.111, 19.141]]}, "structure_relaxed_in_r2scan": {"lattice_angstrom": [[8.024, 0.0, 0.0], [0.0, 8.024, 0.0], [3.644, -0.071, 37.752]], "species": ["Ga", "Ga", "Ga", "Ga", "Sc", "Sc", "Sc", "Sc", "Ni", "Ni", "Ni", "Ni", "Ni", "Ni", "Ni", "Ni", "Sc", "P", "Ga", "Ga", "Ga", "Sc", "Sc", "Sc", "P", "P", "P", "Sc", "In", "Sc", "In", "In", "In", "P", "P", "P", "P", "Al", "Al", "Al", "Al", "P", "P", "P", "P", "In", "In", "In", "In", "P", "P", "P", "P", "Al", "Al", "Al", "Al", "P", "P", "P", "P", "In", "In", "In", "In", "P", "P", "P", "P", "Al", "Al", "Al", "Al", "P", "P", "P", "P", "In", "In", "In", "In", "P", "P", "P", "P", "Al", "Al", "Al", "Al", "P", "P", "P", "P", "Sc", "Ni", "Ni", "Ni", "Ni", "Ni", "Ni", "Ni", "Sc", "Sc", "Sc", "Sc", "Ga", "Ga", "Ga", "Ga", "Ni", "Ni", "Ni", "Ni", "Ni", "Ni", "Ni", "Ni", "Ga", "Ga", "Ga", "Ga", "Sc", "Sc", "Sc", "Sc", "Ni", "Ni", "Ni", "Ni", "Ni", "Ni", "Ni", "Ni"], "cartesian_positions_angstrom": [[4.383, 2.231, -17.25], [0.343, 2.26, -17.225], [0.376, 6.268, -17.189], [4.366, 6.276, -17.003], [6.398, 4.24, -16.96], [6.424, 0.268, -16.873], [2.328, 0.303, -16.841], [2.348, 4.187, -16.864], [2.486, 6.264, -15.289], [5.755, 2.285, -15.246], [6.238, 6.277, -15.251], [4.41, 8.155, -15.16], [4.405, 4.46, -15.216], [3.155, 2.252, -15.14], [0.358, 4.903, -15.167], [0.376, 7.532, -15.05], [0.287, 2.333, -14.367], [6.403, 4.262, -14.166], [6.482, 0.336, -13.894], [2.334, 0.303, -13.936], [2.369, 4.221, -13.952], [4.394, 6.234, -13.27], [4.706, 2.483, -13.055], [0.14, 6.063, -13.036], [2.145, 2.36, -12.341], [2.203, 7.085, -11.589], [6.164, 7.212, -11.557], [0.178, 0.828, -11.3], [5.882, 2.602, -10.163], [4.129, 0.031, -10.186], [6.072, 5.357, -9.763], [2.042, 2.747, -9.726], [1.972, 5.488, -9.622], [7.908, 1.961, -8.507], [4.057, 1.992, -8.301], [4.063, 6.133, -8.251], [7.979, 6.0, -8.197], [8.017, 3.947, -7.03], [7.975, 0.03, -7.057], [4.042, 4.029, -6.989], [3.991, 0.057, -6.884], [6.023, 0.017, -5.677], [6.032, 3.996, -5.695], [1.943, 0.017, -5.706], [2.014, 3.996, -5.723], [6.018, 6.018, -4.14], [6.018, 2.006, -4.14], [2.006, 6.018, -4.14], [2.006, 2.006, -4.14], [0.0, 6.018, -2.588], [0.0, 2.006, -2.588], [4.012, 6.018, -2.588], [4.012, 2.006, -2.588], [0.0, 0.0, -1.294], [8.024, 4.012, -1.294], [4.012, 8.024, -1.294], [4.012, 4.012, -1.294], [6.018, 0.0, 0.0], [6.018, 4.012, 0.0], [2.006, 0.0, 0.0], [2.006, 4.012, 0.0], [6.018, 6.018, 1.552], [6.018, 2.006, 1.552], [2.006, 6.018, 1.552], [2.006, 2.006, 1.552], [0.0, 6.018, 3.104], [0.0, 2.006, 3.104], [4.012, 6.018, 3.104], [4.012, 2.006, 3.104], [0.0, 0.0, 4.398], [8.024, 4.012, 4.398], [4.012, 8.024, 4.398], [4.012, 4.012, 4.398], [6.013, 0.007, 5.7], [6.017, 3.992, 5.692], [2.01, 0.006, 5.7], [2.006, 3.992, 5.693], [1.987, 6.005, 7.235], [6.034, 6.005, 7.234], [2.031, 2.002, 7.29], [5.986, 2.003, 7.291], [8.021, 2.018, 8.8], [4.011, 5.916, 8.759], [-0.002, 6.038, 8.79], [4.008, 2.11, 8.866], [4.009, 7.987, 9.753], [-0.003, 4.036, 10.08], [8.02, 0.008, 10.093], [4.006, 5.365, 11.118], [2.037, 0.201, 11.455], [5.978, 0.199, 11.45], [6.026, 4.089, 11.455], [1.99, 4.087, 11.454], [4.006, 2.277, 11.559], [4.006, 7.496, 12.159], [1.275, 2.143, 12.202], [6.738, 2.142, 12.196], [6.104, 6.128, 12.449], [1.9, 6.129, 12.441], [8.018, 0.01, 12.54], [-0.006, 4.32, 12.581], [5.928, 4.092, 14.158], [2.072, 0.239, 14.15], [5.937, 0.241, 14.141], [2.083, 4.094, 14.156], [-0.003, 6.193, 14.242], [4.005, 6.217, 14.325], [8.018, 2.172, 14.345], [4.004, 2.18, 14.535], [8.021, 4.193, 15.796], [8.016, 0.155, 15.797], [2.006, 6.178, 15.814], [6.007, 6.182, 15.808], [4.002, 4.255, 15.888], [6.045, 2.173, 15.926], [1.966, 2.178, 15.928], [4.008, 0.142, 15.916], [1.997, 4.194, 17.493], [1.991, 0.161, 17.481], [6.013, 4.193, 17.479], [6.019, 0.158, 17.475], [4.008, 2.183, 17.48], [4.008, 6.194, 17.517], [8.014, 2.175, 17.489], [8.015, 6.187, 17.43], [6.017, 2.165, 19.056], [6.063, 6.196, 19.14], [1.99, 2.163, 19.05], [1.95, 6.215, 19.127], [4.03, 4.199, 19.094], [4.021, 0.172, 19.093], [7.993, 4.228, 19.112], [8.004, 0.114, 19.121]]}}, {"contact_face": "(110)", "contact_strains_percent": [0.5, -5.2], "area_angstrom2": 96.6, "formula": "Al24Ga25In24Ni51P54Sc31", "electron_barrier_eV": 0.88, "hole_barrier_eV": 1.35, "interface_energy_J_per_m2": -0.13, "rough_electron_barriers_at_the_semiconductors_upper_and_lower_faces_from_the_field_in_its_middle_eV": [0.66, 1.09], "k_mesh": [6, 2, 1], "largest_force_eV_per_angstrom": 0.057, "relaxation_settled": true, "thickest_mixed_layer_angstrom": 2.9, "contact_atoms": 107, "contact_atoms_over_3.6_angstrom_from_the_semiconductors": 67, "structure_from_the_learned_potential": {"lattice_angstrom": [[4.012, 4.012, 0.0], [-12.035, 12.035, 0.0], [-5.783, 6.247, 39.099]], "species": ["Ga", "Ga", "Ga", "Ga", "Ni", "Sc", "Ni", "Ni", "Sc", "Ni", "Ni", "Ni", "Sc", "Sc", "Ni", "Ni", "P", "Ni", "Ni", "Ga", "Ni", "Ga", "Sc", "P", "Sc", "Sc", "Ni", "Sc", "Ni", "P", "Ni", "P", "P", "Sc", "P", "In", "In", "In", "In", "In", "In", "P", "P", "P", "P", "P", "P", "Al", "Al", "Al", "Al", "Al", "Al", "P", "P", "P", "P", "P", "P", "In", "In", "In", "In", "In", "In", "P", "P", "P", "P", "P", "P", "Al", "Al", "Al", "Al", "Al", "Al", "P", "P", "P", "P", "P", "P", "In", "In", "In", "In", "In", "In", "P", "P", "P", "P", "P", "P", "Al", "Al", "Al", "Al", "Al", "Al", "P", "P", "P", "P", "P", "P", "In", "In", "In", "In", "In", "In", "P", "P", "P", "P", "P", "P", "Al", "Al", "Al", "Al", "Al", "Al", "Sc", "P", "P", "P", "Sc", "P", "P", "Ni", "Ni", "Sc", "Sc", "Ni", "Ga", "Sc", "Ni", "Sc", "Ga", "Ga", "Ni", "P", "Ni", "Ni", "Ni", "Sc", "Sc", "Ni", "Sc", "Ni", "Ni", "Ni", "Sc", "Ga", "Ni", "Ga", "Ga", "Ga", "Ga", "Ga", "Ga", "Ga", "Ni", "Ni", "Ni", "Ni", "Sc", "Sc", "Sc", "Sc", "Ni", "Ni", "Ni", "Ni", "Ga", "Ga", "Ga", "Ga", "Ni", "Ni", "Ni", "Ni", "Sc", "Sc", "Sc", "Sc", "Ni", "Ni", "Ni", "Ni", "Ga", "Ga", "Ga", "Ga", "Ni", "Ni", "Ni", "Ni", "Sc", "Sc", "Sc", "Sc", "Ni", "Ni", "Ni", "Ni"], "cartesian_positions_angstrom": [[-1.53, 7.724, -15.523], [1.518, 4.766, -15.327], [-4.551, 10.785, -15.23], [-7.413, 13.729, -15.057], [-6.995, 11.275, -15.272], [-3.516, 5.653, -15.407], [2.132, 2.376, -15.09], [-0.034, 0.221, -15.055], [-0.585, 2.841, -15.084], [-2.107, 10.146, -15.147], [-3.905, 8.327, -15.122], [-0.988, 5.354, -15.072], [-6.471, 8.761, -14.821], [-9.507, 11.851, -14.664], [0.736, 6.98, -14.705], [-4.996, 13.236, -14.832], [-4.905, 7.088, -13.458], [-0.817, 8.729, -13.396], [-2.588, 6.959, -13.368], [-2.265, 4.452, -13.237], [2.501, 5.26, -13.171], [0.874, 1.574, -13.123], [-8.337, 14.82, -12.663], [-8.207, 8.474, -12.786], [-6.701, 11.588, -12.741], [-3.501, 9.641, -12.737], [-9.678, 10.13, -12.531], [-0.038, 6.138, -12.417], [-0.388, 3.302, -12.062], [-9.461, 12.247, -11.917], [-6.16, 8.209, -12.002], [1.626, 4.036, -11.52], [-1.896, 7.975, -11.451], [-4.007, 5.914, -11.258], [-2.046, 4.183, -10.892], [-6.091, 10.09, -10.094], [-6.041, 13.383, -10.096], [-9.993, 13.922, -9.898], [-6.458, 6.904, -9.857], [2.109, 5.879, -9.767], [-1.775, 6.327, -9.402], [-8.108, 9.953, -8.424], [-4.133, 6.106, -8.405], [-7.951, 13.98, -8.393], [0.096, 1.925, -8.265], [-4.182, 10.086, -8.262], [0.22, 6.058, -8.037], [-8.065, 11.958, -7.09], [-4.048, 8.075, -7.011], [-7.962, 15.937, -7.012], [-8.104, 8.068, -6.974], [0.052, 3.955, -6.934], [-3.985, 4.144, -6.949], [-6.096, 12.035, -5.699], [-10.01, 12.021, -5.702], [-2.016, 8.034, -5.717], [-6.048, 8.027, -5.703], [2.068, 3.992, -5.696], [-1.973, 4.032, -5.683], [-6.018, 10.03, -4.14], [-6.018, 14.041, -4.14], [-2.006, 6.018, -4.14], [-2.006, 10.03, -4.14], [-10.03, 14.041, -4.14], [2.006, 6.018, -4.14], [-4.012, 10.03, -2.588], [-8.024, 10.03, -2.588], [0.0, 6.018, -2.588], [-4.012, 6.018, -2.588], [-8.024, 14.041, -2.588], [0.0, 2.006, -2.588], [-4.012, 12.035, -1.294], [-8.024, 12.035, -1.294], [0.0, 8.024, -1.294], [-4.012, 8.024, -1.294], [0.0, 0.0, -1.294], [0.0, 4.012, -1.294], [-6.018, 12.035, 0.0], [-10.03, 12.035, 0.0], [-2.006, 8.024, 0.0], [-6.018, 8.024, 0.0], [2.006, 4.012, 0.0], [-2.006, 4.012, 0.0], [-6.018, 10.03, 1.552], [-6.018, 14.041, 1.552], [-2.006, 6.018, 1.552], [-2.006, 10.03, 1.552], [-10.03, 14.041, 1.552], [2.006, 6.018, 1.552], [-4.012, 10.03, 3.104], [-8.024, 10.03, 3.104], [0.0, 6.018, 3.104], [-4.012, 6.018, 3.104], [-8.024, 14.041, 3.104], [0.0, 2.006, 3.104], [-4.012, 12.035, 4.398], [-8.024, 12.035, 4.398], [0.0, 8.024, 4.398], [-4.012, 8.024, 4.398], [0.0, 0.0, 4.398], [0.0, 4.012, 4.398], [-6.037, 12.053, 5.75], [-10.041, 11.895, 5.734], [-2.006, 8.056, 5.669], [-6.006, 8.126, 5.71], [2.026, 3.959, 5.69], [-2.011, 3.997, 5.669], [-2.142, 6.032, 7.151], [-1.998, 1.981, 7.171], [-9.962, 13.939, 7.161], [-1.997, 10.095, 7.17], [-6.039, 10.099, 7.377], [-9.999, 9.945, 7.452], [-0.074, 5.917, 8.557], [0.055, 1.986, 8.75], [-3.888, 10.311, 8.764], [-4.049, 6.159, 8.809], [-7.997, 9.954, 9.06], [-8.173, 13.788, 8.99], [-0.172, 7.937, 9.689], [3.791, 3.941, 9.999], [-0.125, 4.082, 10.053], [-4.142, 8.512, 10.176], [-7.387, 8.034, 10.477], [-8.226, 11.709, 10.667], [1.769, 1.956, 10.803], [-2.233, 4.076, 11.034], [1.85, 4.641, 11.298], [-1.81, 8.072, 11.386], [-3.766, 6.113, 11.593], [-10.458, 11.442, 11.481], [-5.034, 10.681, 11.88], [-0.995, 2.43, 11.921], [-5.568, 8.545, 12.001], [-6.131, 12.993, 12.592], [0.295, 6.68, 12.854], [0.709, 4.118, 13.131], [-7.288, 10.405, 12.841], [-2.861, 9.697, 13.118], [-7.816, 8.102, 13.034], [3.424, 3.534, 13.059], [-1.729, 4.598, 13.354], [0.86, 1.815, 13.338], [-2.215, 7.096, 13.433], [-4.627, 7.383, 13.661], [-6.818, 11.584, 15.069], [-8.77, 9.586, 14.944], [-0.562, 5.689, 15.083], [-6.203, 9.042, 15.056], [-9.211, 12.082, 14.002], [-2.823, 3.446, 15.282], [-0.354, 3.071, 15.377], [-3.647, 8.568, 15.391], [2.234, 2.475, 15.23], [-5.795, 6.496, 15.453], [-3.222, 5.921, 15.422], [1.81, 4.925, 15.319], [0.324, 0.522, 15.283], [-7.26, 14.06, 14.967], [-4.264, 11.126, 15.318], [-1.269, 8.025, 15.525], [-1.741, 4.468, 17.524], [-4.757, 7.542, 17.516], [-7.698, 10.506, 17.232], [1.237, 1.518, 17.406], [-2.309, 6.982, 17.655], [-5.279, 10.105, 17.311], [-8.437, 12.863, 16.66], [0.838, 3.948, 17.525], [-2.757, 9.537, 17.597], [-5.859, 12.704, 17.274], [3.426, 3.338, 17.4], [0.257, 6.47, 17.48], [-1.224, 1.882, 17.504], [-4.248, 5.017, 17.629], [-7.255, 8.078, 17.351], [-10.022, 11.221, 16.611], [-1.24, 7.989, 19.753], [-4.233, 11.037, 19.574], [-7.251, 13.997, 19.562], [1.766, 4.972, 19.677], [-5.733, 6.54, 19.691], [-8.755, 9.488, 19.53], [0.271, 0.46, 19.58], [-2.766, 3.456, 19.636], [-6.231, 9.049, 19.526], [-9.234, 11.989, 19.201], [-0.254, 2.968, 19.657], [-3.246, 5.97, 19.82], [-0.73, 5.497, 19.627], [-3.739, 8.479, 19.731], [-6.687, 11.564, 19.525], [2.264, 2.464, 19.585], [-4.724, 7.524, 21.953], [-7.704, 10.523, 21.638], [1.248, 1.485, 21.765], [-1.748, 4.438, 21.892], [-5.227, 9.975, 21.741], [-8.335, 12.948, 21.508], [0.704, 3.93, 21.866], [-2.274, 6.934, 22.034], [-5.706, 12.539, 21.744], [3.256, 3.483, 21.7], [0.268, 6.514, 21.814], [-2.667, 9.494, 21.815], [-4.141, 5.071, 22.154], [-7.166, 8.027, 21.688], [-10.212, 11.089, 21.454], [-1.189, 1.995, 21.922]]}, "structure_relaxed_in_r2scan": {"lattice_angstrom": [[4.012, 4.012, 0.0], [-12.035, 12.035, 0.0], [-5.753, 6.225, 39.213]], "species": ["Ga", "Ga", "Ga", "Ga", "Ni", "Sc", "Ni", "Ni", "Sc", "Ni", "Ni", "Ni", "Sc", "Sc", "Ni", "Ni", "P", "Ni", "Ni", "Ga", "Ni", "Ga", "Sc", "P", "Sc", "Sc", "Ni", "Sc", "Ni", "P", "Ni", "P", "P", "Sc", "P", "In", "In", "In", "In", "In", "In", "P", "P", "P", "P", "P", "P", "Al", "Al", "Al", "Al", "Al", "Al", "P", "P", "P", "P", "P", "P", "In", "In", "In", "In", "In", "In", "P", "P", "P", "P", "P", "P", "Al", "Al", "Al", "Al", "Al", "Al", "P", "P", "P", "P", "P", "P", "In", "In", "In", "In", "In", "In", "P", "P", "P", "P", "P", "P", "Al", "Al", "Al", "Al", "Al", "Al", "P", "P", "P", "P", "P", "P", "In", "In", "In", "In", "In", "In", "P", "P", "P", "P", "P", "P", "Al", "Al", "Al", "Al", "Al", "Al", "Sc", "P", "P", "P", "Sc", "P", "P", "Ni", "Ni", "Sc", "Sc", "Ni", "Ga", "Sc", "Ni", "Sc", "Ga", "Ga", "Ni", "P", "Ni", "Ni", "Ni", "Sc", "Sc", "Ni", "Sc", "Ni", "Ni", "Ni", "Sc", "Ga", "Ni", "Ga", "Ga", "Ga", "Ga", "Ga", "Ga", "Ga", "Ni", "Ni", "Ni", "Ni", "Sc", "Sc", "Sc", "Sc", "Ni", "Ni", "Ni", "Ni", "Ga", "Ga", "Ga", "Ga", "Ni", "Ni", "Ni", "Ni", "Sc", "Sc", "Sc", "Sc", "Ni", "Ni", "Ni", "Ni", "Ga", "Ga", "Ga", "Ga", "Ni", "Ni", "Ni", "Ni", "Sc", "Sc", "Sc", "Sc", "Ni", "Ni", "Ni", "Ni"], "cartesian_positions_angstrom": [[-1.52, 7.73, -15.562], [1.522, 4.804, -15.449], [-4.559, 10.806, -15.176], [-7.346, 13.706, -14.915], [-6.996, 11.258, -15.253], [-3.461, 5.645, -15.454], [2.176, 2.444, -15.051], [-0.043, 0.261, -15.08], [-0.593, 2.917, -15.173], [-2.11, 10.111, -15.114], [-3.862, 8.359, -15.079], [-0.881, 5.454, -14.843], [-6.434, 8.735, -14.823], [-9.502, 11.888, -14.534], [0.769, 7.036, -14.738], [-4.93, 13.273, -14.929], [-4.873, 7.071, -13.458], [-0.783, 8.73, -13.413], [-2.573, 6.985, -13.361], [-2.254, 4.462, -13.215], [2.442, 5.312, -13.272], [0.81, 1.585, -13.128], [-8.406, 14.884, -12.662], [-8.223, 8.401, -12.869], [-6.738, 11.501, -12.699], [-3.52, 9.667, -12.704], [-9.697, 10.027, -12.595], [0.013, 6.231, -12.327], [-0.318, 3.404, -12.127], [-9.666, 12.148, -11.877], [-6.179, 8.179, -12.024], [1.667, 4.122, -11.482], [-1.91, 7.966, -11.438], [-4.01, 5.877, -11.265], [-2.014, 4.13, -10.883], [-6.054, 10.057, -10.077], [-6.021, 13.278, -10.114], [-9.989, 13.927, -9.919], [-6.434, 6.834, -9.857], [2.067, 5.884, -9.678], [-1.806, 6.285, -9.401], [-8.103, 9.94, -8.433], [-4.153, 6.1, -8.376], [-7.936, 13.975, -8.416], [0.11, 1.926, -8.261], [-4.172, 10.082, -8.245], [0.166, 6.05, -7.996], [-8.064, 11.957, -7.109], [-4.056, 8.076, -7.002], [-7.954, 15.925, -7.023], [-8.102, 8.068, -6.977], [0.045, 3.938, -6.915], [-4.006, 4.141, -6.931], [-6.096, 12.035, -5.694], [-10.004, 12.019, -5.699], [-2.032, 8.034, -5.697], [-6.056, 8.028, -5.69], [2.074, 3.993, -5.692], [-1.985, 4.026, -5.674], [-6.018, 10.03, -4.14], [-6.018, 14.041, -4.14], [-2.006, 6.018, -4.14], [-2.006, 10.03, -4.14], [-10.03, 14.041, -4.14], [2.006, 6.018, -4.14], [-4.012, 10.03, -2.588], [-8.024, 10.03, -2.588], [0.0, 6.018, -2.588], [-4.012, 6.018, -2.588], [-8.024, 14.041, -2.588], [0.0, 2.006, -2.588], [-4.012, 12.035, -1.294], [-8.024, 12.035, -1.294], [0.0, 8.024, -1.294], [-4.012, 8.024, -1.294], [0.0, 0.0, -1.294], [0.0, 4.012, -1.294], [-6.018, 12.035, 0.0], [-10.03, 12.035, 0.0], [-2.006, 8.024, 0.0], [-6.018, 8.024, 0.0], [2.006, 4.012, 0.0], [-2.006, 4.012, 0.0], [-6.018, 10.03, 1.552], [-6.018, 14.041, 1.552], [-2.006, 6.018, 1.552], [-2.006, 10.03, 1.552], [-10.03, 14.041, 1.552], [2.006, 6.018, 1.552], [-4.012, 10.03, 3.104], [-8.024, 10.03, 3.104], [0.0, 6.018, 3.104], [-4.012, 6.018, 3.104], [-8.024, 14.041, 3.104], [0.0, 2.006, 3.104], [-4.012, 12.035, 4.398], [-8.024, 12.035, 4.398], [0.0, 8.024, 4.398], [-4.012, 8.024, 4.398], [0.0, 0.0, 4.398], [0.0, 4.012, 4.398], [-6.036, 12.058, 5.738], [-10.041, 11.904, 5.717], [-2.007, 8.062, 5.672], [-6.008, 8.127, 5.712], [2.019, 3.987, 5.678], [-2.01, 4.003, 5.662], [-2.133, 6.028, 7.156], [-1.998, 1.997, 7.183], [-9.97, 13.956, 7.135], [-2.024, 10.099, 7.191], [-6.052, 10.115, 7.378], [-10.004, 9.957, 7.439], [-0.069, 5.934, 8.57], [0.059, 1.996, 8.739], [-3.921, 10.323, 8.795], [-4.053, 6.154, 8.797], [-8.011, 9.969, 9.05], [-8.179, 13.855, 8.927], [-0.182, 7.952, 9.692], [3.792, 3.966, 9.995], [-0.1, 4.092, 10.06], [-4.176, 8.504, 10.189], [-7.406, 8.059, 10.494], [-8.242, 11.762, 10.621], [1.796, 1.928, 10.789], [-2.213, 4.061, 11.005], [1.868, 4.612, 11.29], [-1.835, 8.118, 11.388], [-3.755, 6.118, 11.579], [-10.473, 11.39, 11.417], [-5.101, 10.654, 11.927], [-0.934, 2.386, 11.806], [-5.572, 8.488, 12.024], [-6.208, 13.003, 12.53], [0.275, 6.705, 12.705], [0.622, 4.132, 13.048], [-7.331, 10.369, 12.79], [-2.803, 9.791, 13.127], [-7.864, 8.101, 12.952], [3.435, 3.558, 13.047], [-1.764, 4.631, 13.303], [0.884, 1.865, 13.33], [-2.241, 7.152, 13.426], [-4.564, 7.393, 13.666], [-6.842, 11.58, 15.012], [-8.803, 9.57, 14.928], [-0.493, 5.788, 14.885], [-6.211, 9.027, 14.969], [-9.231, 12.1, 13.847], [-2.84, 3.442, 15.166], [-0.372, 3.149, 15.383], [-3.625, 8.612, 15.363], [2.224, 2.524, 15.258], [-5.749, 6.463, 15.457], [-3.164, 5.916, 15.443], [1.811, 4.95, 15.318], [0.307, 0.574, 15.282], [-7.263, 14.056, 14.915], [-4.287, 11.141, 15.253], [-1.271, 8.037, 15.553], [-1.76, 4.428, 17.567], [-4.762, 7.548, 17.501], [-7.728, 10.507, 17.131], [1.253, 1.5, 17.406], [-2.363, 6.941, 17.769], [-5.309, 10.098, 17.233], [-8.476, 12.853, 16.574], [0.853, 3.896, 17.625], [-2.769, 9.532, 17.599], [-5.914, 12.722, 17.249], [3.472, 3.291, 17.417], [0.24, 6.42, 17.379], [-1.188, 1.873, 17.587], [-4.24, 5.045, 17.712], [-7.268, 8.091, 17.308], [-10.038, 11.237, 16.554], [-1.237, 7.968, 19.761], [-4.212, 11.038, 19.569], [-7.227, 13.986, 19.601], [1.775, 4.958, 19.748], [-5.734, 6.512, 19.7], [-8.78, 9.442, 19.548], [0.27, 0.439, 19.639], [-2.814, 3.388, 19.574], [-6.225, 9.056, 19.467], [-9.206, 11.963, 19.12], [-0.256, 2.968, 19.785], [-3.231, 5.941, 20.025], [-0.683, 5.513, 19.586], [-3.723, 8.478, 19.772], [-6.635, 11.584, 19.565], [2.288, 2.45, 19.64], [-4.671, 7.503, 22.066], [-7.676, 10.471, 21.607], [1.263, 1.47, 21.865], [-1.723, 4.422, 21.992], [-5.161, 9.914, 21.668], [-8.346, 12.9, 21.479], [0.716, 3.908, 22.006], [-2.287, 6.871, 22.347], [-5.689, 12.504, 21.833], [3.284, 3.458, 21.806], [0.248, 6.531, 21.873], [-2.572, 9.432, 21.899], [-4.052, 5.095, 22.456], [-7.08, 7.992, 21.678], [-10.15, 11.103, 21.449], [-1.162, 2.005, 22.072]]}}, {"contact_face": "(110)", "contact_strains_percent": [0.5, -5.2], "area_angstrom2": 96.6, "formula": "Al24Ga27In24Ni57P54Sc31", "electron_barrier_eV": 1.0, "hole_barrier_eV": 1.23, "interface_energy_J_per_m2": -0.15, "rough_electron_barriers_at_the_semiconductors_upper_and_lower_faces_from_the_field_in_its_middle_eV": [0.91, 1.09], "k_mesh": [4, 2, 1], "largest_force_eV_per_angstrom": 0.085, "relaxation_settled": true, "thickest_mixed_layer_angstrom": 2.9, "contact_atoms": 115, "contact_atoms_over_3.6_angstrom_from_the_semiconductors": 76, "structure_from_the_learned_potential": {"lattice_angstrom": [[8.024, 0.0, 0.0], [0.0, 12.035, 0.0], [3.822, -5.287, 40.132]], "species": ["Ga", "Ga", "Ga", "Ga", "Ni", "Sc", "Sc", "Sc", "Ni", "Ni", "Ni", "Ni", "Sc", "Ni", "Ni", "Ni", "P", "Ni", "Ga", "Ga", "Ni", "Ni", "Ni", "Ni", "Sc", "Ga", "Sc", "Sc", "Ni", "Ni", "Ni", "Sc", "P", "Ni", "P", "P", "P", "P", "Sc", "In", "In", "In", "In", "In", "In", "P", "P", "P", "P", "P", "P", "Al", "Al", "Al", "Al", "Al", "Al", "P", "P", "P", "P", "P", "P", "In", "In", "In", "In", "In", "In", "P", "P", "P", "P", "P", "P", "Al", "Al", "Al", "Al", "Al", "Al", "P", "P", "P", "P", "P", "P", "In", "In", "In", "In", "In", "In", "P", "P", "P", "P", "P", "P", "Al", "Al", "Al", "Al", "Al", "Al", "P", "P", "P", "P", "P", "P", "In", "In", "In", "In", "In", "In", "P", "P", "P", "P", "P", "P", "Al", "Al", "Al", "Al", "Sc", "Sc", "Al", "Al", "P", "P", "P", "P", "P", "P", "Ni", "Ni", "Ni", "Ni", "Sc", "Sc", "Ni", "Ni", "Ni", "Ni", "Sc", "Sc", "Ga", "Ga", "Ga", "Ga", "Ni", "Ni", "Ni", "Ni", "Ga", "Ga", "Sc", "Sc", "Sc", "Sc", "Ni", "Ni", "Ni", "Ni", "Ga", "Ga", "Ni", "Ni", "Ni", "Ni", "Sc", "Sc", "Sc", "Sc", "Ni", "Ni", "Ni", "Ni", "Ga", "Ga", "Ga", "Ga", "Ni", "Ni", "Ni", "Ni", "Sc", "Sc", "Sc", "Sc", "Ni", "Ni", "Ni", "Ni", "Ga", "Ga", "Ga", "Ga", "Ni", "Ni", "Ni", "Ni", "Sc", "Sc", "Sc", "Sc", "Ni", "Ni", "Ni", "Ni", "Ga", "Ga", "Ga", "Ga"], "cartesian_positions_angstrom": [[6.18, 9.442, -15.567], [6.164, 3.444, -15.618], [2.196, 3.349, -15.734], [2.174, 9.508, -15.53], [4.131, 1.884, -15.617], [2.311, 6.535, -15.627], [6.116, 6.489, -15.481], [1.839, 0.316, -15.577], [4.156, 4.726, -15.704], [4.123, 10.955, -15.4], [0.242, 4.89, -15.589], [0.208, 7.961, -15.503], [6.431, 0.247, -15.097], [0.136, 2.189, -15.31], [4.192, 8.399, -14.677], [0.136, 10.176, -14.373], [4.079, 0.586, -13.82], [2.156, 4.692, -13.729], [4.144, 6.072, -13.664], [0.278, 6.407, -13.622], [6.617, 8.226, -13.479], [2.088, 2.001, -13.618], [1.983, 8.26, -13.463], [2.37, 11.084, -13.407], [4.458, 3.214, -13.234], [0.198, 0.411, -13.067], [7.814, 3.525, -13.063], [4.911, 10.222, -12.909], [5.912, 0.485, -12.293], [4.198, 7.827, -12.209], [6.262, 6.116, -12.173], [0.282, 9.666, -11.944], [2.138, 3.439, -11.807], [3.525, 0.813, -11.761], [1.856, 11.636, -11.277], [2.226, 7.84, -11.307], [6.1, 8.256, -11.296], [5.877, 4.129, -11.248], [3.603, 5.449, -10.918], [0.598, 5.753, -10.905], [5.893, 1.789, -10.05], [5.959, 10.726, -10.021], [1.987, 1.84, -9.756], [2.13, 9.746, -9.5], [6.003, 6.365, -9.358], [7.914, 1.978, -8.369], [7.927, 10.036, -8.328], [3.741, 6.041, -8.333], [4.036, 2.025, -8.264], [0.191, 6.005, -8.29], [4.206, 10.061, -8.21], [8.01, 3.979, -7.03], [0.008, 0.004, -7.013], [4.002, 4.049, -7.0], [0.008, 8.039, -7.01], [4.03, 8.007, -6.98], [4.021, 0.041, -6.942], [6.041, 0.003, -5.685], [6.015, 4.015, -5.708], [6.037, 7.996, -5.696], [2.0, 0.004, -5.694], [1.989, 4.004, -5.706], [2.012, 8.048, -5.704], [6.018, 10.03, -4.14], [6.018, 2.006, -4.14], [6.018, 6.018, -4.14], [2.006, 10.03, -4.14], [2.006, 2.006, -4.14], [2.006, 6.018, -4.14], [0.0, 10.03, -2.588], [0.0, 2.006, -2.588], [0.0, 6.018, -2.588], [4.012, 10.03, -2.588], [4.012, 2.006, -2.588], [4.012, 6.018, -2.588], [0.0, 0.0, -1.294], [0.0, 4.012, -1.294], [0.0, 8.024, -1.294], [4.012, 12.035, -1.294], [4.012, 4.012, -1.294], [4.012, 8.024, -1.294], [6.018, 0.0, 0.0], [6.018, 4.012, 0.0], [6.018, 8.024, 0.0], [2.006, 0.0, 0.0], [2.006, 4.012, 0.0], [2.006, 8.024, 0.0], [6.018, 10.03, 1.552], [6.018, 2.006, 1.552], [6.018, 6.018, 1.552], [2.006, 10.03, 1.552], [2.006, 2.006, 1.552], [2.006, 6.018, 1.552], [0.0, 10.03, 3.104], [0.0, 2.006, 3.104], [0.0, 6.018, 3.104], [4.012, 10.03, 3.104], [4.012, 2.006, 3.104], [4.012, 6.018, 3.104], [0.0, 0.0, 4.398], [0.0, 4.012, 4.398], [0.0, 8.024, 4.398], [4.012, 12.035, 4.398], [4.012, 4.012, 4.398], [4.012, 8.024, 4.398], [6.018, 0.012, 5.631], [6.017, 4.049, 5.746], [6.018, 7.932, 5.721], [2.006, 0.012, 5.632], [2.006, 4.049, 5.747], [2.006, 7.931, 5.722], [6.016, 10.027, 7.106], [2.004, 10.026, 7.106], [6.014, 1.981, 7.209], [2.004, 1.98, 7.211], [2.001, 5.99, 7.429], [6.012, 5.991, 7.428], [8.022, 10.078, 8.631], [4.01, 10.078, 8.63], [4.01, 1.96, 8.703], [8.02, 1.964, 8.702], [4.008, 6.174, 9.0], [8.018, 6.167, 9.0], [4.007, 11.97, 9.94], [8.017, 11.974, 9.937], [8.004, 8.28, 10.093], [3.993, 8.286, 10.099], [4.016, 2.456, 11.179], [0.007, 2.459, 11.178], [4.029, 5.634, 11.314], [0.011, 5.635, 11.317], [6.014, 0.242, 11.457], [2.003, 0.249, 11.45], [1.987, 8.253, 11.496], [6.001, 8.252, 11.499], [6.02, 4.134, 11.916], [2.01, 4.135, 11.904], [6.03, 6.239, 12.585], [2.02, 6.237, 12.575], [2.012, 2.134, 12.853], [6.02, 2.127, 12.848], [0.01, 10.179, 12.906], [4.019, 10.19, 12.982], [2.017, 11.801, 13.634], [6.019, 11.79, 13.644], [2.013, 8.561, 13.671], [6.025, 8.575, 13.671], [4.005, 4.171, 13.877], [0.01, 4.165, 13.88], [4.016, 7.015, 13.812], [0.012, 7.005, 13.812], [0.002, 1.342, 13.938], [4.02, 1.336, 13.952], [0.006, 11.389, 15.208], [4.019, 8.837, 15.375], [4.015, 11.45, 15.321], [0.005, 8.844, 15.341], [6.011, 10.152, 15.616], [2.026, 10.152, 15.576], [2.021, 7.091, 15.829], [6.022, 7.101, 15.812], [6.05, 1.13, 15.919], [1.989, 1.147, 15.903], [4.021, 2.754, 16.169], [0.009, 2.79, 16.198], [4.022, 5.534, 16.137], [0.004, 5.539, 16.15], [2.013, 4.153, 16.177], [6.024, 4.135, 16.154], [2.012, 2.575, 18.154], [2.012, 8.601, 18.047], [6.022, 2.59, 18.154], [6.03, 8.685, 18.004], [0.036, 10.281, 17.69], [0.015, 4.206, 18.305], [4.006, 10.207, 17.799], [4.01, 4.165, 18.263], [6.02, 11.732, 18.164], [6.015, 5.774, 18.084], [2.026, 11.822, 18.154], [2.024, 5.793, 18.193], [4.025, 7.202, 18.069], [4.029, 1.159, 18.126], [0.005, 7.208, 17.997], [-0.002, 1.188, 18.152], [-0.005, 11.588, 20.086], [0.014, 5.536, 20.546], [4.026, 11.536, 20.105], [4.006, 5.738, 20.276], [6.132, 7.221, 20.211], [5.993, 1.121, 20.278], [1.884, 7.287, 20.343], [2.039, 1.126, 20.308], [4.029, 8.721, 20.054], [4.011, 2.731, 20.418], [-0.009, 8.943, 19.769], [0.001, 2.69, 20.403], [2.028, 4.196, 20.388], [2.036, 10.196, 20.032], [6.0, 4.187, 20.329], [5.999, 10.162, 20.195], [6.025, 8.631, 22.38], [5.946, 2.604, 22.33], [2.042, 8.294, 22.965], [2.069, 2.604, 22.426], [4.011, 4.274, 22.55], [3.884, 10.094, 22.356], [-0.023, 4.027, 22.631], [0.142, 10.038, 22.235], [1.946, 5.711, 22.529], [2.006, 11.807, 22.56], [6.042, 5.737, 22.345], [6.026, 11.57, 22.375], [-0.023, 1.048, 22.339], [-0.033, 7.102, 22.582], [4.036, 1.101, 22.482], [4.01, 7.203, 22.24]]}, "structure_relaxed_in_r2scan": {"lattice_angstrom": [[8.024, 0.0, 0.0], [0.0, 12.035, 0.0], [3.81, -5.259, 40.131]], "species": ["Ga", "Ga", "Ga", "Ga", "Ni", "Sc", "Sc", "Sc", "Ni", "Ni", "Ni", "Ni", "Sc", "Ni", "Ni", "Ni", "P", "Ni", "Ga", "Ga", "Ni", "Ni", "Ni", "Ni", "Sc", "Ga", "Sc", "Sc", "Ni", "Ni", "Ni", "Sc", "P", "Ni", "P", "P", "P", "P", "Sc", "In", "In", "In", "In", "In", "In", "P", "P", "P", "P", "P", "P", "Al", "Al", "Al", "Al", "Al", "Al", "P", "P", "P", "P", "P", "P", "In", "In", "In", "In", "In", "In", "P", "P", "P", "P", "P", "P", "Al", "Al", "Al", "Al", "Al", "Al", "P", "P", "P", "P", "P", "P", "In", "In", "In", "In", "In", "In", "P", "P", "P", "P", "P", "P", "Al", "Al", "Al", "Al", "Al", "Al", "P", "P", "P", "P", "P", "P", "In", "In", "In", "In", "In", "In", "P", "P", "P", "P", "P", "P", "Al", "Al", "Al", "Al", "Sc", "Sc", "Al", "Al", "P", "P", "P", "P", "P", "P", "Ni", "Ni", "Ni", "Ni", "Sc", "Sc", "Ni", "Ni", "Ni", "Ni", "Sc", "Sc", "Ga", "Ga", "Ga", "Ga", "Ni", "Ni", "Ni", "Ni", "Ga", "Ga", "Sc", "Sc", "Sc", "Sc", "Ni", "Ni", "Ni", "Ni", "Ga", "Ga", "Ni", "Ni", "Ni", "Ni", "Sc", "Sc", "Sc", "Sc", "Ni", "Ni", "Ni", "Ni", "Ga", "Ga", "Ga", "Ga", "Ni", "Ni", "Ni", "Ni", "Sc", "Sc", "Sc", "Sc", "Ni", "Ni", "Ni", "Ni", "Ga", "Ga", "Ga", "Ga", "Ni", "Ni", "Ni", "Ni", "Sc", "Sc", "Sc", "Sc", "Ni", "Ni", "Ni", "Ni", "Ga", "Ga", "Ga", "Ga"], "cartesian_positions_angstrom": [[6.185, 9.452, -15.554], [6.147, 3.41, -15.585], [2.185, 3.317, -15.743], [2.157, 9.505, -15.525], [4.107, 1.828, -15.613], [2.308, 6.53, -15.66], [6.083, 6.479, -15.448], [1.81, 0.31, -15.565], [4.134, 4.686, -15.698], [4.106, 10.958, -15.394], [0.228, 4.863, -15.591], [0.194, 7.967, -15.513], [6.411, 0.252, -15.046], [0.131, 2.194, -15.25], [4.186, 8.392, -14.672], [0.133, 10.207, -14.386], [4.063, 0.57, -13.799], [2.145, 4.655, -13.755], [4.081, 6.07, -13.646], [0.272, 6.391, -13.642], [6.6, 8.219, -13.501], [2.1, 1.989, -13.574], [1.978, 8.224, -13.48], [2.383, 11.055, -13.416], [4.442, 3.186, -13.228], [0.186, 0.434, -13.06], [7.776, 3.526, -13.033], [4.888, 10.214, -12.921], [5.923, 0.436, -12.268], [4.243, 7.812, -12.176], [6.259, 6.128, -12.135], [0.28, 9.692, -11.963], [2.09, 3.506, -11.786], [3.585, 0.697, -11.716], [1.806, 11.666, -11.305], [2.263, 7.855, -11.33], [6.159, 8.294, -11.316], [5.861, 4.125, -11.255], [3.622, 5.435, -10.918], [0.621, 5.778, -10.932], [5.875, 1.796, -10.066], [5.955, 10.731, -10.039], [2.031, 1.822, -9.76], [2.114, 9.767, -9.526], [6.029, 6.346, -9.399], [7.931, 1.976, -8.39], [7.919, 10.05, -8.329], [3.77, 6.038, -8.334], [4.048, 2.037, -8.235], [0.212, 6.006, -8.301], [4.19, 10.072, -8.229], [8.018, 3.972, -7.041], [0.009, 0.014, -7.019], [4.014, 4.053, -6.986], [0.008, 8.044, -7.02], [4.032, 8.017, -6.991], [4.012, 0.042, -6.939], [6.039, 0.004, -5.68], [6.029, 4.018, -5.702], [6.035, 8.004, -5.694], [1.992, 0.004, -5.684], [1.991, 4.008, -5.699], [2.014, 8.046, -5.702], [6.018, 10.03, -4.14], [6.018, 2.006, -4.14], [6.018, 6.018, -4.14], [2.006, 10.03, -4.14], [2.006, 2.006, -4.14], [2.006, 6.018, -4.14], [0.0, 10.03, -2.588], [0.0, 2.006, -2.588], [0.0, 6.018, -2.588], [4.012, 10.03, -2.588], [4.012, 2.006, -2.588], [4.012, 6.018, -2.588], [0.0, 0.0, -1.294], [0.0, 4.012, -1.294], [0.0, 8.024, -1.294], [4.012, 12.035, -1.294], [4.012, 4.012, -1.294], [4.012, 8.024, -1.294], [6.018, 0.0, 0.0], [6.018, 4.012, 0.0], [6.018, 8.024, 0.0], [2.006, 0.0, 0.0], [2.006, 4.012, 0.0], [2.006, 8.024, 0.0], [6.018, 10.03, 1.552], [6.018, 2.006, 1.552], [6.018, 6.018, 1.552], [2.006, 10.03, 1.552], [2.006, 2.006, 1.552], [2.006, 6.018, 1.552], [0.0, 10.03, 3.104], [0.0, 2.006, 3.104], [0.0, 6.018, 3.104], [4.012, 10.03, 3.104], [4.012, 2.006, 3.104], [4.012, 6.018, 3.104], [0.0, 0.0, 4.398], [0.0, 4.012, 4.398], [0.0, 8.024, 4.398], [4.012, 12.035, 4.398], [4.012, 4.012, 4.398], [4.012, 8.024, 4.398], [6.018, 0.018, 5.64], [6.018, 4.053, 5.737], [6.018, 7.945, 5.717], [2.006, 0.018, 5.641], [2.006, 4.052, 5.739], [2.006, 7.944, 5.719], [6.017, 10.031, 7.116], [2.005, 10.03, 7.116], [6.017, 1.995, 7.216], [2.007, 1.993, 7.219], [2.007, 5.998, 7.421], [6.017, 5.999, 7.417], [8.023, 10.079, 8.647], [4.011, 10.079, 8.645], [4.014, 1.985, 8.705], [8.022, 1.992, 8.706], [4.015, 6.182, 8.982], [8.023, 6.17, 8.983], [4.014, 11.989, 9.926], [8.023, 11.998, 9.919], [8.018, 8.268, 10.089], [4.011, 8.278, 10.097], [4.018, 2.454, 11.206], [0.004, 2.461, 11.21], [4.026, 5.595, 11.284], [0.003, 5.595, 11.292], [6.02, 0.246, 11.465], [2.009, 0.253, 11.452], [2.005, 8.256, 11.492], [6.016, 8.255, 11.496], [6.024, 4.126, 11.951], [2.014, 4.128, 11.946], [6.022, 6.249, 12.558], [2.016, 6.244, 12.536], [2.015, 2.12, 12.849], [6.017, 2.11, 12.852], [0.016, 10.165, 12.827], [4.016, 10.18, 12.985], [2.021, 11.782, 13.624], [6.019, 11.759, 13.642], [2.017, 8.556, 13.67], [6.022, 8.593, 13.669], [4.016, 4.171, 13.909], [0.01, 4.159, 13.924], [4.014, 7.023, 13.815], [0.014, 7.003, 13.803], [0.006, 1.358, 13.971], [4.019, 1.341, 13.985], [0.009, 11.327, 15.102], [4.027, 8.796, 15.448], [4.021, 11.419, 15.283], [0.005, 8.831, 15.333], [6.009, 10.144, 15.634], [2.04, 10.13, 15.54], [2.016, 7.057, 15.813], [6.03, 7.067, 15.776], [6.068, 1.092, 15.928], [1.97, 1.095, 15.926], [4.017, 2.74, 16.188], [0.009, 2.797, 16.247], [4.024, 5.508, 16.149], [0.008, 5.507, 16.178], [2.017, 4.136, 16.221], [6.022, 4.114, 16.193], [2.02, 2.562, 18.188], [2.025, 8.591, 18.041], [6.02, 2.57, 18.163], [6.038, 8.747, 17.94], [0.083, 10.342, 17.609], [0.023, 4.222, 18.344], [3.976, 10.234, 17.793], [4.008, 4.172, 18.273], [6.025, 11.7, 18.19], [6.016, 5.806, 18.051], [2.028, 11.869, 18.266], [2.035, 5.831, 18.21], [4.048, 7.241, 18.019], [4.037, 1.147, 18.13], [0.002, 7.255, 17.929], [-0.004, 1.194, 18.184], [0.002, 11.576, 20.09], [0.013, 5.489, 20.631], [4.017, 11.521, 20.152], [4.024, 5.774, 20.243], [6.176, 7.245, 20.172], [5.984, 1.106, 20.28], [1.828, 7.312, 20.358], [2.038, 1.135, 20.358], [4.029, 8.704, 20.05], [4.007, 2.752, 20.42], [-0.007, 9.006, 19.67], [-0.009, 2.708, 20.433], [2.036, 4.215, 20.407], [2.041, 10.18, 20.042], [5.991, 4.205, 20.323], [5.993, 10.152, 20.207], [6.003, 8.625, 22.392], [5.911, 2.607, 22.304], [2.024, 8.273, 22.991], [2.085, 2.606, 22.47], [3.998, 4.33, 22.549], [3.844, 10.077, 22.385], [-0.045, 3.998, 22.683], [0.147, 10.012, 22.223], [1.918, 5.747, 22.59], [1.984, 11.826, 22.634], [6.016, 5.782, 22.325], [6.004, 11.54, 22.355], [-0.043, 1.025, 22.329], [-0.059, 7.113, 22.569], [4.026, 1.082, 22.476], [3.992, 7.222, 22.2]]}}], "notes_on_the_results": {"notes": ["in cells 1, 2 and 3 the two interfaces together are rich in the semiconductor's anions, as the search could choose among a face's endings and add atoms; a real contact with fewer to draw on could have another barrier", "in all of its cells the two crystals have mixed, so the interface isn't abrupt: the barrier there is that of the mixed layer found, and not of the contact's own crystal and face, and the interface energy includes the heat of that reaction, as far as this thin cell and short search let it go", "the search could add or remove atoms at the chemical potentials given, as if from a reservoir, and the interface energy includes what that gained; had the two crystals been their only source, with pure elements left over or the alloy's proportions shifted, the same cells would give 0.55 J/m², or less if those elements reacted in turn", "along (001) this ordered alloy is a stack of pure planes, and the search tried only three of each face's four endings, so which parent compound's layer meets the contact, and a surplus of up to a plane, may come from that limit or from only a slight preference"]}, "run_times": ["structure search with the learned potential PET-MAD, 5 runs (133 to 217 atoms): 770 to 1,028 s each on 16 vCPUs (AMD EPYC).", "r²SCAN relaxation in our DFT code, 3 runs (133 to 217 atoms): 138 to 641 s each on 16 vCPUs (AMD EPYC, Intel Xeon).", "r²SCAN single point in our DFT code (133 atoms): 1,005 s on 16 vCPUs (Intel Xeon).", "r²SCAN single point in our DFT code, 2 runs (209 to 217 atoms): 149 to 336 s each on 60 vCPUs (AMD EPYC)."]}